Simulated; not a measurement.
{"formula": "NiCo3Te8", "space_group": "R-3m", "property": "one free layer's structure and bands, and the energy to peel it off the crystal", "method": {"name": "r²SCAN+rVV10", "program": "dft", "known_error": "In our tests its exfoliation energies lay within the wide scatter of measurements for three crystals and 35% under the one measurement for a fourth, and of gapless layers only graphene has been compared, whose work function it put 0.3 eV too low."}, "notes": ["Energies are for each Å² that the layer has in the crystal.", "The layer's values leave out spin–orbit coupling.", "The shortest contact between the crystal's layers is Te–Te.", "The layer was relaxed with about 14 Å of vacuum between its images, keeping its symmetry, and wasn't tested for distortions or unstable vibrations. Its cell is converged to about 0.3% by its stress, with any steps made between relaxations in fixed cells.", "The space group and the ground state are the bulk crystal's, as are the sizes of the errors in the later notes, though their warnings about the method hold for the layer too."], "caution": "Some of these results are doubtful; see the notes after them.", "values": {"exfoliation_energy_meV_per_Å2": 32.9, "exfoliation_energy_meV_per_atom": 131, "exfoliation_energy_from_a_better_stacking_meV_per_Å2": 37.4, "layer_band_gap_eV": 0.0, "layer_states_at_fermi_level_per_eV_per_atom": 0.45, "layer_work_function_eV": 5.13, "layer_magnetic_order": "none", "layer_thickness_between_outermost_nuclei_Å": 2.93, "layer_strain_when_freed_percent": -2.5, "layer_spacing_in_the_crystal_Å": 5.94, "shortest_contact_between_layers_Å": 3.86}, "structure": {"free_layer": {"layer_group_in_its_standard_setting": "p-3m1", "cell": {"a": 7.229, "b": 7.229, "gamma": 120.0}, "columns": ["element", "x", "y", "height_Å"], "atoms": [["Ni", 0.0, 0.0, 0.0], ["Co", 0.0, 0.5, 0.0], ["Co", 0.5, 0.0, 0.0], ["Co", 0.5, 0.5, 0.0], ["Te", 0.6667, 0.3333, -1.463], ["Te", 0.1683, 0.3367, -1.444], ["Te", 0.1683, 0.8317, -1.444], ["Te", 0.6633, 0.8317, -1.444], ["Te", 0.3367, 0.1683, 1.444], ["Te", 0.8317, 0.1683, 1.444], ["Te", 0.8317, 0.6633, 1.444], ["Te", 0.3333, 0.6667, 1.463]], "relaxed_in": "r²SCAN+rVV10"}, "bulk_crystal": {"cell": {"a": 7.417, "c": 17.811}, "sites": [["Ni", "3a", 0, 0, 0], ["Co", "9e", 0.5, 0, 0], ["Te", "6c", 0, 0, 0.2564], ["Te", "18h", 0.1645, 0.8355, 0.5905]], "relaxed_in": "r²SCAN+rVV10", "starting_structure": "a calculated one from the Alexandria database"}}, "ground_state": {"method": "r²SCAN+rVV10", "program": "dft", "energy_above_hull_meV_per_atom": 34, "magnetic_order": "none"}, "notes_on_the_results": {"notes": ["By an estimate from runs of rigid layers, the crystal would gain 4.4 meV/Å² by sliding its layers to another stacking."]}, "run_times": {"this_property": ["r²SCAN+rVV10 single point, 10 runs (12 atoms): from 14 s to 64 s (both of those: 704 k-points) on 16 vCPUs, summing to 5.1 min.", "r²SCAN+rVV10 single point, 2 runs (12 atoms, 64 k-points, cell with vacuum): 21 to 22 s each on 4 vCPUs (Intel Xeon).", "r²SCAN+rVV10 relaxation in a fixed cell, 5 runs (12 atoms, 64 k-points, cell with vacuum): from 10 s (5 steps) to 34 s (4 steps) on 16 vCPUs, summing to 77 s.", "r²SCAN+rVV10 single point with band energies (12 atoms, 64 k-points, bands at 54 k-points, cell with vacuum): 15 s on 16 vCPUs (AMD EPYC).", "Together these used 1.8 vCPU-hours."]}}